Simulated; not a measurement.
{"formula": "PtS2O6F2", "space_group": "P-3", "property": "band gap and magnetic moments under pressure", "method": {"name": "r²SCAN+rVV10, from cells of slightly less and more volume with the shape and atoms relaxed, at 0 K", "program": "dft", "known_error": "In our tests of r²SCAN on nine mostly stiff crystals without moments, the gap's dE/d ln V was on average 1.0 eV from the measured one and its dE/dP 7 meV per GPa, though a soft crystal's error per GPa can be many times that, and those tests say nothing of a magnet's slopes."}, "notes": ["Its molecules, chains or layers are only weakly bound to one another, so the modulus, and any slope per GPa, is rough.", "The slopes leave out spin–orbit coupling, which can change them.", "The remaining notes are on the crystal's structure and ground state.", "Without a U, the gap in r²SCAN+rVV10 of a compound with moments on an open d shell can be several times too narrow.", "With spin–orbit coupling a gap in r²SCAN+rVV10 is usually too narrow, so it needn't be nearer the real one than the gap without.", "The magnetic orders were compared without spin–orbit coupling, which is strong on Pt, and can change which is lowest.", "r²SCAN+rVV10 can choose the wrong magnetic order, or give one to a crystal that really has none."], "caution": "Some of these results are doubtful; see the notes after them.", "values": {"gap_slope_with_pressure_meV_per_GPa": -19.1, "gap_slope_with_log_volume_eV": 0.45, "least_direct_gap_slope_with_log_volume_eV": -0.54, "log_moment_slope_with_log_volume": 0.0, "hydrostatic_bulk_modulus_GPa": 23.4}, "structure": {"cell": {"a": 4.989, "c": 6.981}, "sites": [["Pt", "1a", 0, 0, 0], ["S", "2d", "1/3", "2/3", 0.24], ["O", "6g", 0.0506, 0.3833, 0.1914], ["F", "2d", "1/3", "2/3", 0.4634]], "relaxed_in": "r²SCAN+rVV10", "starting_structure": "a calculated one from the Alexandria database"}, "ground_state": {"method": "r²SCAN+rVV10", "program": "dft", "energy_above_hull_meV_per_atom": 79, "band_gap_eV": 1.96, "band_gap_with_spin_orbit_eV": 1.81, "magnetic_order": "ferromagnetic", "kind_of_order_is_decided_in_this_method": false}, "notes_on_the_results": {"notes": ["With 2% less and more volume (steps of 0.02 in ln V), and the shape and atoms relaxed, in the same magnetic order, the pressure changes by +0.52 and −0.41 GPa, which is a bulk modulus of 23.4 GPa. Each 1% of volume changes a by 0.25% and c by 0.49%.", "The r²SCAN+rVV10 gap changes by −9 meV when squeezed and by +8 meV when stretched, so dE/d ln V is 0.45 eV and dE/dP is −19.1 meV per GPa.", "The least direct gap changes by +12 meV when squeezed and by −10 meV when stretched, so its dE/d ln V is −0.54 eV and its dE/dP is 23.2 meV per GPa.", "The integral of the spin density's size, which is 0.19 μB per atom, changes by −0.01% when squeezed and by +0.01% when stretched, so d ln m/d ln V is 0.00. The net moment doesn't change.", "A slope of under 1 eV in the volume is within the method's error, so even its sign is unsure.", "The remaining notes are on the crystal's structure and ground state.", "The magnetic order is undecided, since the lowest states are too close to rank with confidence."]}, "run_times": {"this_property": ["r²SCAN+rVV10 relaxation in a fixed cell, 5 runs (11 atoms, 288 k-points, spin-polarised): from 12 s (1 step) to 20 s (6 steps) on 16 vCPUs (Intel Xeon), summing to 79 s.", "r²SCAN+rVV10 single point with band energies, 3 runs (11 atoms, 288 k-points, bands at 52 k-points, spin-polarised): 11 to 13 s each on 16 vCPUs (Intel Xeon), summing to 36 s.", "Together these used 31 vCPU-minutes."]}}